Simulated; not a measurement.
{"material": "amorphous Sc₂O₃ on InP", "family": "amorphous insulators on silicon, germanium and other cubic channels", "design": {"channel": "InP", "host": "Sc", "guest": "Sc", "share": 0.4, "nitrogen": 0}, "what": "one periodic stack of amorphous Sc₂O₃ and InP(001), with two interfaces", "formula": "In48Sc58O99P40", "method": "A stack is periodic, with two abrupt interfaces on InP(001), and has no native oxide, interlayer, hydrogen or fixed charge. Both of the channel's faces end in In. The insulator has just enough extra anions to take the electrons of the faces' cut bonds. The insulator was melted and quenched between the faces by the learned potential PET-MAD, with every mass set to 25 u, under restraints that keep the channel whole, its back bonds free of anions, the anions apart and the film unpolarised. Then r²SCAN relaxed it for up to about eight steps at one k-point, with the channel's inner planes held, and lined up the two sides by the potentials at their atoms. The insulator's edges are medians over 6 cells of the glass alone, which PET-MAD quenched and r²SCAN relaxed. They are from PBE0 with 1/ε∞ of exact exchange, in one snapshot of PET-MAD's zero-point and 300 K vibrations. The channel's edges are HSE06's at r²SCAN's lattice, with the valence edge raised as spin–orbit coupling raises r²SCAN's. The code is our DFT code, but for the channel's lattice and spin–orbit shift and the glass's ε∞, which are VASP's.", "check_against_measurements": {"summary": "This method failed its check, against internal photoemission from one group on 12 channels and photoemission from seven groups on silicon. Between channels, a change in the insulator's conduction edge over the channel's valence edge was 0.68 eV off (root mean square), where 0.5 was allowed and predicting no change gives 0.70. A change of insulator was 0.69 eV off for electrons, against 0.64, and 0.87 for holes, against 0.92. Without silica, both were about twice as far off as predicting no change. Against internal photoemission, the conduction edges of insulators other than silica lay 0.5 eV too low on silicon, on average, and 0.5 eV too high on germanium. Barriers for holes were 0.7 eV too high on average, and Al₂O₃'s and HfO₂'s on silicon 0.9 to 2.3 eV too high. Nine of the alloy channels weren't compared, SiGe among them. The channel's gap, which the barrier for electrons subtracts, is unchecked, as are the density, the permittivity and the bonds.", "properties": {}}, "caveats": ["The potential feels no long-range field, and it sets where the ions near the interface end up, and so the interface's dipole. Melting eight pairs again in r²SCAN moved their mean barriers by up to 0.7 eV, and the standard errors leave that out.", "A stack has a gap if r²SCAN gives it over 0.3 eV at its one k-point. The others are averaged in, and the mean is unsound if they are the majority.", "By our own rule, a cell is partly crystallised if its cations' strongest Bragg peak is over half a perfect crystal's. Glassy ones have 0.15 to 0.4 of it, and some lie between.", "The hybrid's gaps of these glasses can miss those of real films by about 2 eV either way. Silica's is 9.9 eV against a measured 8.9 (Afanas'ev and Stesmans, 2000)."], "this_stack": {"electron_barrier_ev": 2.399, "hole_barrier_ev": 2.049, "r2scan_gap_at_one_k_point_ev": 1.742}, "mean_of_all_stacks": {"electron_barrier_ev": 2.495, "hole_barrier_ev": 1.953, "percent_with_a_gap": 100.0}, "partly_crystallised": false, "strongest_bragg_peak_of_the_cations": 0.154, "mean_atom_of_the_channel_faces": {"bonds_to_insulator_anions": 2.312, "bonds_to_insulator_cations": 0.375, "bonds_along_the_face": 0.0, "share_with_under_four_bonds": 0.0}, "largest_force_left_ev_angstrom": 0.478, "quench_ps": 14.4, "structure_from_learned_potential": {"lattice_angstrom": [[11.81, 0.0, 0.0], [0.0, 11.81, 0.0], [0.0, 0.0, 31.513]], "sites_fractional": [["In", 0.0545, 0.0055, 0.4792], ["In", 0.2502, 0.2552, 0.4745], ["In", 0.008, 0.5162, 0.4712], ["In", 0.2538, 0.7251, 0.4553], ["In", 0.5121, 0.0184, 0.4644], ["In", 0.7946, 0.1483, 0.5036], ["In", 0.5595, 0.5009, 0.4666], ["In", 0.7457, 0.7489, 0.4693], ["P", 0.1219, 0.376, 0.4263], ["P", 0.3816, 0.1443, 0.4223], ["P", 0.1388, 0.8785, 0.4204], ["P", 0.3979, 0.6061, 0.4194], ["P", 0.6602, 0.3561, 0.4252], ["P", 0.8916, 0.1086, 0.431], ["P", 0.6246, 0.8739, 0.4229], ["P", 0.8756, 0.6283, 0.4215], ["In", 0.9952, 0.2484, 0.3786], ["In", 0.2589, 0.0103, 0.375], ["In", 0.0028, 0.7542, 0.3755], ["In", 0.2499, 0.4959, 0.375], ["In", 0.5127, 0.2645, 0.3759], ["In", 0.7581, 0.004, 0.3774], ["In", 0.5005, 0.7495, 0.3734], ["In", 0.7517, 0.4993, 0.3753], ["P", 0.125, 0.125, 0.3279], ["P", 0.375, 0.375, 0.3279], ["P", 0.125, 0.625, 0.3279], ["P", 0.375, 0.875, 0.3279], ["P", 0.625, 0.125, 0.3279], ["P", 0.875, 0.375, 0.3279], ["P", 0.625, 0.625, 0.3279], ["P", 0.875, 0.875, 0.3279], ["In", 0.0, 0.0, 0.2811], ["In", 0.25, 0.25, 0.2811], ["In", 0.0, 0.5, 0.2811], ["In", 0.25, 0.75, 0.2811], ["In", 0.5, 0.0, 0.2811], ["In", 0.75, 0.25, 0.2811], ["In", 0.5, 0.5, 0.2811], ["In", 0.75, 0.75, 0.2811], ["P", 0.125, 0.375, 0.2342], ["P", 0.375, 0.125, 0.2342], ["P", 0.125, 0.875, 0.2342], ["P", 0.375, 0.625, 0.2342], ["P", 0.625, 0.375, 0.2342], ["P", 0.875, 0.125, 0.2342], ["P", 0.625, 0.875, 0.2342], ["P", 0.875, 0.625, 0.2342], ["In", 0.0, 0.25, 0.1874], ["In", 0.25, 0.0, 0.1874], ["In", 0.0, 0.75, 0.1874], ["In", 0.25, 0.5, 0.1874], ["In", 0.5, 0.25, 0.1874], ["In", 0.75, 0.0, 0.1874], ["In", 0.5, 0.75, 0.1874], ["In", 0.75, 0.5, 0.1874], ["P", 0.125, 0.125, 0.1405], ["P", 0.375, 0.375, 0.1405], ["P", 0.125, 0.625, 0.1405], ["P", 0.375, 0.875, 0.1405], ["P", 0.625, 0.125, 0.1405], ["P", 0.875, 0.375, 0.1405], ["P", 0.625, 0.625, 0.1405], ["P", 0.875, 0.875, 0.1405], ["In", 0.9969, 0.0057, 0.0918], ["In", 0.2425, 0.2575, 0.0943], ["In", 0.9952, 0.5023, 0.0899], ["In", 0.2408, 0.7562, 0.0928], ["In", 0.4955, 0.0038, 0.0956], ["In", 0.7464, 0.2608, 0.0902], ["In", 0.5006, 0.4994, 0.0918], ["In", 0.7456, 0.7536, 0.0943], ["P", 0.1214, 0.3711, 0.0408], ["P", 0.372, 0.132, 0.0516], ["P", 0.1196, 0.8819, 0.0428], ["P", 0.3689, 0.6298, 0.0483], ["P", 0.6193, 0.3788, 0.0387], ["P", 0.8818, 0.1422, 0.0422], ["P", 0.6164, 0.8788, 0.0484], ["P", 0.8616, 0.6331, 0.043], ["In", 0.0281, 0.2279, 0.9863], ["In", 0.2576, 0.0136, 0.9994], ["In", 0.9623, 0.7871, 0.9989], ["In", 0.2672, 0.49, 0.0011], ["In", 0.4775, 0.2452, 0.9941], ["In", 0.7344, 0.0203, 0.0076], ["In", 0.4839, 0.7602, 0.0005], ["In", 0.7098, 0.5424, 0.994], ["Sc", 0.9771, 0.1822, 0.5823], ["O", 0.9298, 0.0016, 0.89], ["Sc", 0.4671, 0.4812, 0.6341], ["Sc", 0.9272, 0.9071, 0.8331], ["O", 0.6545, 0.6266, 0.7869], ["Sc", 0.7449, 0.7191, 0.8274], ["Sc", 0.3888, 0.7469, 0.6377], ["O", 0.5908, 0.7749, 0.553], ["O", 0.627, 0.0911, 0.5074], ["Sc", 0.3911, 0.4644, 0.7278], ["Sc", 0.9047, 0.9639, 0.6574], ["Sc", 0.9705, 0.0932, 0.7519], ["Sc", 0.5927, 0.6075, 0.9025], ["O", 0.0088, 0.69, 0.9467], ["Sc", 0.5289, 0.8976, 0.8633], ["O", 0.0783, 0.1684, 0.868], ["O", 0.5677, 0.4907, 0.7362], ["O", 0.7644, 0.2563, 0.8855], ["O", 0.8833, 0.7758, 0.6676], ["Sc", 0.6816, 0.8347, 0.6027], ["O", 0.0761, 0.9745, 0.803], ["O", 0.1189, 0.892, 0.5329], ["O", 0.784, 0.8624, 0.7944], ["O", 0.632, 0.4778, 0.8626], ["Sc", 0.4228, 0.1912, 0.6989], ["Sc", 0.7026, 0.03, 0.8075], ["O", 0.7955, 0.4514, 0.7004], ["Sc", 0.4273, 0.8116, 0.5461], ["Sc", 0.0572, 0.7426, 0.6475], ["O", 0.3957, 0.0514, 0.7429], ["O", 0.8298, 0.9307, 0.6007], ["O", 0.5948, 0.8448, 0.7337], ["O", 0.9364, 0.3275, 0.8375], ["O", 0.8892, 0.2336, 0.7371], ["O", 0.7001, 0.0041, 0.8682], ["O", 0.3819, 0.8918, 0.9768], ["O", 0.5396, 0.2409, 0.746], ["O", 0.6169, 0.4667, 0.6033], ["O", 0.2473, 0.5514, 0.9396], ["Sc", 0.1675, 0.2423, 0.7112], ["O", 0.3902, 0.8445, 0.6958], ["Sc", 0.685, 0.1073, 0.6389], ["O", 0.2357, 0.5426, 0.7275], ["Sc", 0.2567, 0.0123, 0.55], ["Sc", 0.1457, 0.7109, 0.5432], ["O", 0.253, 0.3434, 0.878], ["Sc", 0.2118, 0.849, 0.8379], ["Sc", 0.5593, 0.673, 0.7239], ["O", 0.2714, 0.1847, 0.6632], ["Sc", 0.7294, 0.3379, 0.5971], ["Sc", 0.078, 0.3603, 0.8791], ["Sc", 0.7695, 0.9043, 0.9143], ["O", 0.8387, 0.2568, 0.5521], ["Sc", 0.6318, 0.3455, 0.7107], ["O", 0.4741, 0.3598, 0.68], ["O", 0.7311, 0.9627, 0.6792], ["O", 0.2081, 0.6658, 0.8427], ["Sc", 0.1712, 0.1113, 0.8201], ["O", 0.7567, 0.6576, 0.5987], ["O", 0.9627, 0.5254, 0.7619], ["O", 0.9427, 0.0546, 0.5317], ["O", 0.0415, 0.5455, 0.8827], ["O", 0.9291, 0.9351, 0.7284], ["O", 0.1473, 0.0985, 0.5926], ["O", 0.3435, 0.4052, 0.6042], ["Sc", 0.0739, 0.5364, 0.7105], ["Sc", 0.4908, 0.0044, 0.9496], ["Sc", 0.4718, 0.1376, 0.7901], ["O", 0.4295, 0.6005, 0.6825], ["Sc", 0.8959, 0.6308, 0.9038], ["Sc", 0.3479, 0.1704, 0.8909], ["O", 0.2279, 0.719, 0.6537], ["O", 0.5995, 0.8873, 0.9289], ["O", 0.8555, 0.5804, 0.8394], ["O", 0.011, 0.7626, 0.8069], ["Sc", 0.5273, 0.0895, 0.5625], ["O", 0.0018, 0.5733, 0.6522], ["O", 0.1299, 0.8384, 0.8941], ["O", 0.0513, 0.3645, 0.7043], ["O", 0.739, 0.6661, 0.7116], ["Sc", 0.9843, 0.3463, 0.775], ["O", 0.8373, 0.8999, 0.9729], ["Sc", 0.2575, 0.2639, 0.5874], ["O", 0.9501, 0.513, 0.5347], ["O", 0.0019, 0.3091, 0.9306], ["Sc", 0.7743, 0.8374, 0.7217], ["O", 0.1165, 0.0788, 0.9638], ["O", 0.3645, 0.1393, 0.5692], ["Sc", 0.5951, 0.6014, 0.5619], ["Sc", 0.2728, 0.7098, 0.7173], ["Sc", 0.885, 0.3099, 0.676], ["O", 0.3109, 0.7129, 0.519], ["O", 0.6111, 0.741, 0.8639], ["O", 0.3286, 0.1935, 0.8211], ["O", 0.4194, 0.6936, 0.7639], ["O", 0.3835, 0.8215, 0.8382], ["O", 0.238, 0.837, 0.7669], ["Sc", 0.2743, 0.3567, 0.8057], ["O", 0.0588, 0.9141, 0.6363], ["O", 0.8764, 0.407, 0.6201], ["Sc", 0.5784, 0.4754, 0.8024], ["Sc", 0.3698, 0.4336, 0.91], ["O", 0.855, 0.802, 0.518], ["Sc", 0.1777, 0.0365, 0.6497], ["O", 0.1714, 0.5611, 0.5716], ["Sc", 0.0674, 0.8425, 0.7551], ["O", 0.2737, 0.3501, 0.528], ["Sc", 0.0986, 0.0088, 0.9061], ["O", 0.475, 0.2845, 0.8964], ["O", 0.0873, 0.0899, 0.6999], ["O", 0.5911, 0.9801, 0.6043], ["Sc", 0.9006, 0.1674, 0.8655], ["Sc", 0.8255, 0.6097, 0.657], ["O", 0.1108, 0.653, 0.4852], ["Sc", 0.3261, 0.5056, 0.5526], ["O", 0.3355, 0.8738, 0.593], ["O", 0.3591, 0.1263, 0.9538], ["O", 0.7178, 0.2705, 0.6614], ["O", 0.4336, 0.6256, 0.5927], ["O", 0.4847, 0.5147, 0.5232], ["O", 0.7633, 0.5572, 0.9296], ["O", 0.3892, 0.3864, 0.9713], ["O", 0.6079, 0.1175, 0.9711], ["O", 0.8455, 0.7862, 0.8783], ["O", 0.7348, 0.4044, 0.7907], ["Sc", 0.0397, 0.5894, 0.8191], ["Sc", 0.4187, 0.8812, 0.7631], ["O", 0.1218, 0.4296, 0.8105], ["O", 0.6179, 0.1752, 0.8217], ["Sc", 0.7867, 0.5369, 0.7541], ["O", 0.4323, 0.5757, 0.8814], ["O", 0.5704, 0.7802, 0.6477], ["O", 0.4179, 0.9624, 0.5173], ["O", 0.6299, 0.2005, 0.5887], ["O", 0.5384, 0.0991, 0.6712], ["O", 0.5719, 0.6353, 0.9668], ["O", 0.8983, 0.1422, 0.6381], ["O", 0.5354, 0.9696, 0.8036], ["O", 0.0991, 0.2114, 0.7736], ["O", 0.7038, 0.6048, 0.5074], ["Sc", 0.3722, 0.6478, 0.8267], ["Sc", 0.6118, 0.1829, 0.8836], ["Sc", 0.1503, 0.6631, 0.9096], ["O", 0.0882, 0.715, 0.7156], ["Sc", 0.5445, 0.9268, 0.6795], ["Sc", 0.0286, 0.4717, 0.5919], ["O", 0.4781, 0.0538, 0.8874], ["O", 0.8725, 0.0762, 0.8098], ["O", 0.3043, 0.3125, 0.7414], ["O", 0.9975, 0.7266, 0.5804], ["Sc", 0.9536, 0.8926, 0.5603], ["O", 0.1878, 0.106, 0.5005], ["Sc", 0.7842, 0.4088, 0.853], ["O", 0.2405, 0.0164, 0.867], ["O", 0.3985, 0.4723, 0.7988], ["O", 0.086, 0.3144, 0.5915], ["Sc", 0.857, 0.6501, 0.5479]]}, "structure_after_r2scan": {"lattice_angstrom": [[11.81, 0.0, 0.0], [0.0, 11.81, 0.0], [0.0, 0.0, 31.513]], "sites_fractional": [["In", 0.0563, 0.0019, 0.4827], ["In", 0.2522, 0.2464, 0.4733], ["In", 0.0054, 0.5116, 0.4728], ["In", 0.2528, 0.7176, 0.4573], ["In", 0.5108, 0.0109, 0.4675], ["In", 0.7939, 0.1352, 0.5047], ["In", 0.5667, 0.5015, 0.4684], ["In", 0.7514, 0.7452, 0.4704], ["P", 0.1211, 0.3716, 0.4272], ["P", 0.3849, 0.1377, 0.4227], ["P", 0.1399, 0.8755, 0.4228], ["P", 0.3992, 0.6023, 0.4205], ["P", 0.6608, 0.3544, 0.4254], ["P", 0.8922, 0.1027, 0.432], ["P", 0.625, 0.8695, 0.4244], ["P", 0.8771, 0.6249, 0.4216], ["In", 0.993, 0.2458, 0.3793], ["In", 0.2573, 0.0069, 0.3759], ["In", 0.0036, 0.7542, 0.3764], ["In", 0.2488, 0.4941, 0.3759], ["In", 0.5127, 0.2637, 0.3765], ["In", 0.7564, 0.0016, 0.3783], ["In", 0.4989, 0.7477, 0.3742], ["In", 0.7501, 0.498, 0.3755], ["P", 0.125, 0.125, 0.3279], ["P", 0.375, 0.375, 0.3279], ["P", 0.125, 0.625, 0.3279], ["P", 0.375, 0.875, 0.3279], ["P", 0.625, 0.125, 0.3279], ["P", 0.875, 0.375, 0.3279], ["P", 0.625, 0.625, 0.3279], ["P", 0.875, 0.875, 0.3279], ["In", 0.0, 0.0, 0.2811], ["In", 0.25, 0.25, 0.2811], ["In", 0.0, 0.5, 0.2811], ["In", 0.25, 0.75, 0.2811], ["In", 0.5, 0.0, 0.2811], ["In", 0.75, 0.25, 0.2811], ["In", 0.5, 0.5, 0.2811], ["In", 0.75, 0.75, 0.2811], ["P", 0.125, 0.375, 0.2342], ["P", 0.375, 0.125, 0.2342], ["P", 0.125, 0.875, 0.2342], ["P", 0.375, 0.625, 0.2342], ["P", 0.625, 0.375, 0.2342], ["P", 0.875, 0.125, 0.2342], ["P", 0.625, 0.875, 0.2342], ["P", 0.875, 0.625, 0.2342], ["In", 0.0, 0.25, 0.1874], ["In", 0.25, 0.0, 0.1874], ["In", 0.0, 0.75, 0.1874], ["In", 0.25, 0.5, 0.1874], ["In", 0.5, 0.25, 0.1874], ["In", 0.75, 0.0, 0.1874], ["In", 0.5, 0.75, 0.1874], ["In", 0.75, 0.5, 0.1874], ["P", 0.125, 0.125, 0.1405], ["P", 0.375, 0.375, 0.1405], ["P", 0.125, 0.625, 0.1405], ["P", 0.375, 0.875, 0.1405], ["P", 0.625, 0.125, 0.1405], ["P", 0.875, 0.375, 0.1405], ["P", 0.625, 0.625, 0.1405], ["P", 0.875, 0.875, 0.1405], ["In", 0.9944, 0.005, 0.0926], ["In", 0.2481, 0.2534, 0.0919], ["In", 0.9952, 0.5011, 0.0905], ["In", 0.2445, 0.753, 0.0935], ["In", 0.4929, 0.0058, 0.0936], ["In", 0.7482, 0.2564, 0.0911], ["In", 0.5004, 0.4999, 0.0917], ["In", 0.7455, 0.7539, 0.0942], ["P", 0.1155, 0.367, 0.0406], ["P", 0.3799, 0.1353, 0.0441], ["P", 0.1125, 0.8735, 0.0461], ["P", 0.3766, 0.6354, 0.0479], ["P", 0.6257, 0.3785, 0.0396], ["P", 0.8759, 0.1354, 0.0417], ["P", 0.6127, 0.8738, 0.0483], ["P", 0.8649, 0.634, 0.0438], ["In", 0.0235, 0.2171, 0.987], ["In", 0.2421, 0.0069, 0.0049], ["In", 0.96, 0.7875, 0.9975], ["In", 0.2644, 0.4931, 0.007], ["In", 0.4974, 0.259, 0.9893], ["In", 0.7301, 0.0113, 0.0061], ["In", 0.4884, 0.7617, 0.9941], ["In", 0.7154, 0.5411, 0.9964], ["Sc", 0.965, 0.1923, 0.5864], ["O", 0.9811, 0.0021, 0.8907], ["Sc", 0.4672, 0.4624, 0.6355], ["Sc", 0.9415, 0.9057, 0.8409], ["O", 0.661, 0.612, 0.7972], ["Sc", 0.7595, 0.7127, 0.8311], ["Sc", 0.3875, 0.7316, 0.6395], ["O", 0.5918, 0.7634, 0.5591], ["O", 0.6269, 0.0766, 0.5115], ["Sc", 0.395, 0.4599, 0.7305], ["Sc", 0.9062, 0.9528, 0.6615], ["Sc", 0.9729, 0.0811, 0.7576], ["Sc", 0.6051, 0.5921, 0.9035], ["O", 0.0166, 0.6849, 0.9486], ["Sc", 0.5166, 0.8891, 0.867], ["O", 0.1288, 0.1698, 0.8701], ["O", 0.5775, 0.4873, 0.739], ["O", 0.7792, 0.2374, 0.8918], ["O", 0.8845, 0.766, 0.6706], ["Sc", 0.6843, 0.8193, 0.6089], ["O", 0.0769, 0.9707, 0.8003], ["O", 0.1218, 0.885, 0.5353], ["O", 0.791, 0.857, 0.799], ["O", 0.6385, 0.4523, 0.8675], ["Sc", 0.4239, 0.1802, 0.7074], ["Sc", 0.7137, 0.0209, 0.8197], ["O", 0.802, 0.446, 0.7015], ["Sc", 0.4288, 0.795, 0.5476], ["Sc", 0.0574, 0.7318, 0.649], ["O", 0.3958, 0.0413, 0.7532], ["O", 0.8302, 0.9129, 0.6041], ["O", 0.5917, 0.8358, 0.7378], ["O", 0.9485, 0.3145, 0.8415], ["O", 0.8902, 0.2235, 0.7429], ["O", 0.7025, 0.9857, 0.881], ["O", 0.3664, 0.8887, 0.983], ["O", 0.5423, 0.2373, 0.7546], ["O", 0.6194, 0.4509, 0.6054], ["O", 0.2581, 0.5556, 0.9439], ["Sc", 0.1681, 0.2318, 0.7149], ["O", 0.3925, 0.8321, 0.6971], ["Sc", 0.6871, 0.0959, 0.6462], ["O", 0.2354, 0.5332, 0.7305], ["Sc", 0.259, 0.0006, 0.5524], ["Sc", 0.1458, 0.703, 0.5448], ["O", 0.2729, 0.3514, 0.8815], ["Sc", 0.2158, 0.8319, 0.8372], ["Sc", 0.5587, 0.667, 0.7203], ["O", 0.2778, 0.1609, 0.6728], ["Sc", 0.7294, 0.3195, 0.6008], ["Sc", 0.0953, 0.3548, 0.88], ["Sc", 0.7305, 0.8537, 0.9181], ["O", 0.8282, 0.2494, 0.5519], ["Sc", 0.6329, 0.3363, 0.7154], ["O", 0.4772, 0.3485, 0.6849], ["O", 0.7318, 0.949, 0.6832], ["O", 0.2156, 0.6497, 0.8446], ["Sc", 0.1912, 0.0972, 0.8178], ["O", 0.7606, 0.6439, 0.6022], ["O", 0.967, 0.5144, 0.7652], ["O", 0.9421, 0.0504, 0.5348], ["O", 0.0524, 0.5345, 0.8862], ["O", 0.9285, 0.9254, 0.7314], ["O", 0.155, 0.0923, 0.596], ["O", 0.344, 0.3912, 0.604], ["Sc", 0.0735, 0.526, 0.7121], ["Sc", 0.4632, 0.004, 0.9525], ["Sc", 0.4855, 0.1264, 0.7983], ["O", 0.4293, 0.5846, 0.6829], ["Sc", 0.9066, 0.6212, 0.9058], ["Sc", 0.3495, 0.1789, 0.8923], ["O", 0.2277, 0.7054, 0.6558], ["O", 0.5572, 0.8651, 0.9358], ["O", 0.8658, 0.5694, 0.8429], ["O", 0.0268, 0.7565, 0.8133], ["Sc", 0.5312, 0.0706, 0.5674], ["O", 0.9965, 0.5606, 0.6528], ["O", 0.1589, 0.8296, 0.8989], ["O", 0.0519, 0.3541, 0.707], ["O", 0.7425, 0.6615, 0.7189], ["Sc", 0.9882, 0.3352, 0.7784], ["O", 0.8186, 0.88, 0.9718], ["Sc", 0.2604, 0.2546, 0.5815], ["O", 0.949, 0.5073, 0.537], ["O", 0.0026, 0.2802, 0.9266], ["Sc", 0.7725, 0.8331, 0.7284], ["O", 0.098, 0.0623, 0.9703], ["O", 0.3715, 0.126, 0.5705], ["Sc", 0.5984, 0.5888, 0.565], ["Sc", 0.272, 0.7016, 0.72], ["Sc", 0.8867, 0.2928, 0.6809], ["O", 0.3109, 0.6959, 0.5209], ["O", 0.6366, 0.7437, 0.8744], ["O", 0.3431, 0.194, 0.8253], ["O", 0.4206, 0.6781, 0.7626], ["O", 0.3934, 0.8038, 0.8353], ["O", 0.2386, 0.8235, 0.7681], ["Sc", 0.2824, 0.3501, 0.8075], ["O", 0.0601, 0.9032, 0.6398], ["O", 0.897, 0.3541, 0.6199], ["Sc", 0.5861, 0.4625, 0.8063], ["Sc", 0.3735, 0.445, 0.9175], ["O", 0.8588, 0.7972, 0.5198], ["Sc", 0.1749, 0.0307, 0.6529], ["O", 0.1723, 0.5514, 0.5726], ["Sc", 0.066, 0.8321, 0.7578], ["O", 0.2843, 0.3441, 0.5257], ["Sc", 0.1431, 0.0053, 0.91], ["O", 0.4864, 0.2686, 0.9174], ["O", 0.0767, 0.0865, 0.7011], ["O", 0.588, 0.9629, 0.6135], ["Sc", 0.9309, 0.1643, 0.8768], ["Sc", 0.8256, 0.6089, 0.6623], ["O", 0.1072, 0.6493, 0.4866], ["Sc", 0.3295, 0.4992, 0.553], ["O", 0.3384, 0.8565, 0.5944], ["O", 0.3109, 0.0917, 0.9438], ["O", 0.7177, 0.2607, 0.6666], ["O", 0.4362, 0.6104, 0.5948], ["O", 0.4892, 0.508, 0.5247], ["O", 0.7714, 0.5551, 0.9323], ["O", 0.3817, 0.3882, 0.9776], ["O", 0.6056, 0.1043, 0.967], ["O", 0.8581, 0.7795, 0.8822], ["O", 0.742, 0.3908, 0.7935], ["Sc", 0.047, 0.579, 0.8223], ["Sc", 0.4279, 0.8699, 0.7674], ["O", 0.1281, 0.4184, 0.8146], ["O", 0.6259, 0.1625, 0.8331], ["Sc", 0.7886, 0.526, 0.7574], ["O", 0.4454, 0.5714, 0.8812], ["O", 0.578, 0.7558, 0.6556], ["O", 0.4188, 0.9464, 0.5193], ["O", 0.6325, 0.1818, 0.5945], ["O", 0.5425, 0.0879, 0.6807], ["O", 0.5745, 0.6217, 0.9664], ["O", 0.8879, 0.1253, 0.6412], ["O", 0.5488, 0.9574, 0.8093], ["O", 0.104, 0.2019, 0.7759], ["O", 0.7038, 0.6018, 0.5088], ["Sc", 0.3765, 0.6315, 0.8259], ["Sc", 0.6259, 0.1619, 0.8968], ["Sc", 0.1588, 0.6604, 0.9123], ["O", 0.0858, 0.7042, 0.7175], ["Sc", 0.5441, 0.9151, 0.6815], ["Sc", 0.0326, 0.4608, 0.5923], ["O", 0.4773, 0.0487, 0.8895], ["O", 0.8796, 0.068, 0.819], ["O", 0.3065, 0.3064, 0.7444], ["O", 0.9994, 0.7206, 0.5823], ["Sc", 0.9542, 0.8886, 0.5629], ["O", 0.1921, 0.1009, 0.5037], ["Sc", 0.7905, 0.3855, 0.8558], ["O", 0.2579, 0.9899, 0.8579], ["O", 0.4065, 0.4637, 0.8002], ["O", 0.0933, 0.3073, 0.5843], ["Sc", 0.8592, 0.6463, 0.5505]]}, "definitions": "The barrier for holes is the channel's valence edge less the insulator's, and that for electrons is the insulator's conduction edge less the channel's. By our own rule, the glass's valence edge passes over one filled level for every 20 anions, which in oxides usually puts it 0.2 to 0.7 eV under the highest, and with nitrogen can put it further. Its conduction edge passes over up to as many empty levels that are spread over fewer than ten atoms.", "run_times": ["r²SCAN and HSE06 on the channel's crystal in our DFT code (8 atoms): 28 s on 16 vCPUs (AMD EPYC).", "melt, quench and vibrations of the glass with PET-MAD, 6 runs (105 atoms): 959 to 2,937 s each on 4 vCPUs (AMD EPYC, Intel Xeon).", "r²SCAN relaxation of the glass in our DFT code, 6 runs (105 atoms): 75 to 466 s each on 16 vCPUs (AMD EPYC, Intel Xeon).", "levels of the glass in our DFT code, once with HSE06 and twice with dielectric-dependent PBE0, 6 runs (105 atoms): 253 to 497 s each on 16 vCPUs (AMD EPYC).", "melt and quench of the insulator on the channel with PET-MAD, 10 runs (245 atoms): 768 to 1,720 s each on 16 vCPUs (AMD EPYC, Intel Xeon).", "r²SCAN relaxation of the stack in our DFT code, 10 runs (245 atoms): 176 to 704 s each on 16 vCPUs (AMD EPYC, Intel Xeon)."]}